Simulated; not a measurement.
{"formula": "GeO2", "space_group": "P3_121", "property": "point defect", "of": {"defect": "Sb on Ge's site"}, "method": {"name": "r²SCAN supercell at one k-point, searched from several starting structures in PBEsol, relaxed in VASP, given its energies by single points in our DFT code, corrected for its size, and set against HSE06's band edges, with VASP's changes of energy in a larger supercell of 162 atoms", "program": "VASP 6.6.1 for the supercells' structures, with our DFT code for their energies, our DFT code for the band edges and the permittivity, and pydefect 0.10.1 for the correction", "known_error": "Twenty donors' levels were 0.15 eV from measured ones on average, but the seven deeper than 0.1 eV were 0.4 off and the worst 1.4; formation energies were 0.5 eV off for Schottky and Frenkel pairs, nearly all in halides, and a like calculation of neutral oxygen vacancies was 0.8 eV off; those tests had no larger supercell. All those tests but the oxygen vacancies' had VASP's energies for the supercells, and not our DFT code's. The cells weren't relaxed again in our DFT code, which would usually change the energies only slightly. A capture's relaxation and emission peak are more sensitive to that."}, "notes": ["Charges from +1 to −1 were calculated, in a supercell of 72 atoms whose images lie 10.0 Å apart. There, at one mean-value k-point, away from Γ, VASP relaxed ten defect structures with PBEsol, and then, with r²SCAN, the best at each charge that the defect held. A relaxation stops, often at its first step in the second functional, once it is predicted to gain under 4 meV more in the first or 8 meV in the second, and that gain is counted. One that runs out of steps may have up to 50 meV left. The size correction (after Kumagai and Oba) uses a static permittivity of 5.9 to 6.0 by axis.", "The remaining notes are on the crystal's structure and ground state.", "A real form can lie above another if it is made at high pressure or temperature. DFT can also misrank two forms, as r²SCAN puts rutile above anatase, and hcp Co above bcc.", "The gap in r²SCAN is typically 20 to 30% too narrow, by our tests."], "caution": "Some of these results are doubtful; see the notes after them.", "values": {"host_band_gap_eV": 5.46, "stable_charges": [1, 0, -1], "transition_levels": [{"charges": "+1/0", "above_valence_band_eV": 3.82, "below_conduction_band_eV": 1.64}, {"charges": "0/-1", "above_valence_band_eV": 3.94, "below_conduction_band_eV": 1.53}], "formation_energy_with_fermi_level_at_valence_band_top_eV": {"+1": -1.84, "0": 1.98, "-1": 5.92}, "formation_energy_with_fermi_level_in_mid_gap_eV": 0.89, "growth_for_these_energies": {"favours_the_defect": "most", "chemical_potentials_from_elements_at_0_K_eV": {"Sb": -0.95, "Ge": -1.73}, "in_equilibrium_with": ["solid SbO₂ from the Materials Project"]}, "unpaired_electrons": {"+1": 0, "0": 1, "-1": 0}, "capture_of_a_carrier": {"charge_before": 0, "captures": "hole", "zero_phonon_line_eV": 3.82, "relaxation_energy_eV": null, "mean_phonon_energy_meV": null, "huang_rhys_factor": null, "classical_barrier_to_nonradiative_capture_eV": null, "emission_peak_if_radiative_eV": null, "emission_width_at_300_K_eV": null}}, "structure": {"cell": {"a": 4.988, "c": 5.676}, "sites": [["Ge", "3a", 0.4511, 0, "1/3"], ["O", "6c", 0.093, 0.6969, 0.4233]], "relaxed_in": "r²SCAN", "starting_structure": "a measured one from the Crystallography Open Database"}, "ground_state": {"method": "r²SCAN", "program": "our DFT code", "energy_above_hull_meV_per_atom": 58, "magnetic_order": "none"}, "notes_on_the_results": {"notes": ["Aligned by the mean electrostatic potential, HSE06's valence-band top lies 0.86 eV below r²SCAN's, and its conduction-band bottom 0.37 eV above r²SCAN's, whose gap is 4.23 eV with the supercell's settings. Unless it is said below, a deep level stays put while those edges move, so its depth changes by that edge's shift.", "The formation energies and levels are from single points in our DFT code with r²SCAN, at the same k-point, on the structures that VASP relaxed: the perfect cell's and the defect's at charges of +1, 0 and −1. The elements' energies are our DFT code's too, as the chemical potentials are. The structures, the spins, the orbitals that decide which states count, the changes in the larger supercell and the relaxation that follows a capture are VASP's. So are r²SCAN's own gap and band edges above, and the energy by which the perfect crystal traps a carrier, which therefore compares only roughly with the energies here.", "With r²SCAN, VASP also relaxed the states that are stable or nearly so in a larger supercell, of 162 atoms whose images lie 14.3 Å apart, and corrected them likewise. That changed their energies by +0.01 eV at +1, −0.12 eV at 0 and +0.07 eV at −1. The results include those changes, while the structures, the relaxation that follows a capture and any other state's energy are the first cell's. Counting from the valence-band top, the first cell alone gave (+1/−1) at 3.85 eV.", "At a charge of +1, it has 4 O at 1.88 Å, where Ge had 4 O at 1.75 Å. At a charge of 0, with one unpaired electron and 86% of the atoms' spin on one Sb and four O, it has 4 O at 1.97 to 2.00 Å, where Ge had 4 O at 1.75 Å. At a charge of −1, it has 3 O at 1.96 to 2.00 Å, where Ge had 4 O at 1.75 Å, and lies 0.5 Å off the site, and one O atom has moved 1.6 Å away from the defect's site.", "At a charge of 0 the defect can capture a hole from the valence-band top, which frees 3.82 eV. The energy that the atoms then give to phonons is too sensitive to the small forces that were left on the initial structure, so it isn't given, and nor is what follows from it. Any error in HSE06's gap passes into these energies. The hole is taken from its band's edge, though by this method it first traps itself in this crystal, by 0.81 eV, which would lower the zero-phonon line by as much.", "O₂ is taken as no richer than at 1000 K and 1 bar, and all else is at 0 K. With the Fermi level less than 1.84 eV above the valence-band top its energy is below zero, so it would form until it had pushed the Fermi level back.", "The charge 0 is stable by only 0.06 eV, which is within this method's error, so it may not be stable at all. Only the nearest neighbours are listed, so longer bonds may be left out. HSE06 often makes so wide a gap too narrow, by a few tenths of an eV or, in the widest, by over 2 eV, so levels may lie further from one edge or both than is given, and one just inside the true gap may be missed. The edges' error also passes into the formation energies of charged states, and of those with a shallow or localised carrier.", "The remaining notes are on the crystal's structure and ground state.", "The crystal lies 58 meV per atom above another structure of this formula, one from the Materials Project in space group P4_2/mnm."]}, "run_times": {"this_property": ["Our DFT code, r²SCAN single point, 5 runs: from 4 s (9 atoms, 100 k-points) to 55 s (72 atoms, 1 k-point, spin-polarised) on 4 vCPUs, summing to 3.0 min.", "Our DFT code, HSE06 single point with band energies (9 atoms, 4×4×4 k-mesh, bands at 3 k-points): 20 s on 16 vCPUs (AMD EPYC).", "Our DFT code, r²SCAN single point with band energies (9 atoms, 144 k-points, bands at 4 k-points): 5 s on 4 vCPUs (AMD EPYC).", "Our DFT code, r²SCAN DFPT Γ-point phonons, permittivity and Born charges with their ground state (9 atoms, 100 k-points, 100-point k-mesh for the density and further k-points of its own for the field's response): 9 s on 16 vCPUs (AMD EPYC).", "pydefect, finite-size charge corrections, 13 runs: 2 to 3 s each on 4 vCPUs (AMD EPYC), summing to 31 s.", "Its runs, timed or not, include those on the perfect crystal, and any on an element, but not those behind its hull of competing phases."]}}